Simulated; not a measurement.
{"formula": "V2RuRh3", "space_group": "P2/m", "property": "orbital make-up of the electronic states", "method": {"name": "r²SCAN, with Löwdin's projections of the states", "program": "our DFT code", "known_error": "In our tests on 61 crystals, our DFT code and VASP agreed within 0.05 eV on a centre and 1 point on a share nine times in ten, but another choice of orbitals often changes a share by 10 to 60% of itself, and typically moves a centre by 0.1 eV, or by 0.3 for an early metal's d and 0.7 for a metal's p."}, "notes": ["Our DFT code projects the states on free atoms' orbitals, made orthogonal by Löwdin's method, and our own script averages over energy, so counts and shares are approximate.", "A shell's centre is the mean energy of the middle 80% of its filled states, over all its element's atoms, and its marks are the means around their 10% and 90% points. Its count includes its share of the bonds, so a formally empty shell has one too.", "Energies are from the Fermi level, and states are counted down to −12 eV, or −17 for V 3d. A shell may have gaps between its marks, so its centre is a mean and needn't be a level. Weight in a distant band can pull a mark far out, and the centre too.", "Densities of states are of both spins, and are converged to about 5%, except beside narrow peaks and in dips. Those at the Fermi level are averaged over about 0.1 eV, so beside a steep edge they take in its tail.", "The rest of the states lies in shells that aren't named, such as most elements' outer s, or in no orbital, as between the atoms. Most metals' empty p shells aren't projected on, so their neighbours' counts and shares take in part of that weight."], "caution": "The crystal's structure or ground state is in some doubt; see the notes after the results.", "values": {"filled_shells": {"V 3d": {"electrons_per_atom": 3.8, "centre_eV": -1.99, "lower_mark_eV": -4.7, "upper_mark_eV": -0.3}, "Ru 4d": {"electrons_per_atom": 7.2, "centre_eV": -3.0, "lower_mark_eV": -5.4, "upper_mark_eV": -0.8}, "Rh 4d": {"electrons_per_atom": 8.2, "centre_eV": -3.21, "lower_mark_eV": -5.2, "upper_mark_eV": -1.0}}, "states_at_the_fermi_level_per_eV_per_atom": 0.78, "mean_states_per_eV_per_atom_in_ranges_from_the_fermi_level": {"−1.5 to 0 eV": 1.1, "−0.3 to 0 eV": 1.03, "0 to 0.3 eV": 0.66, "0 to 1.5 eV": 1.08}, "shares_at_the_fermi_level_percent": {"V 3d": 45, "Rh 4d": 28, "Ru 4d": 17, "the rest": 10}, "states_at_the_fermi_level_per_eV_per_atom_of_its_element": {"V 3d": 1.04, "Ru 4d": 0.81, "Rh 4d": 0.43}}, "structure": {"cell": {"a": 4.649, "b": 2.692, "c": 6.616, "beta": 102.56}, "sites": [["V", "2m", 0.223, 0, 0.6682], ["Ru", "1a", 0, 0, 0], ["Rh", "1e", 0.5, 0.5, 0], ["Rh", "2n", 0.2685, 0.5, 0.3387]], "relaxed_in": "r²SCAN", "starting_structure": "a calculated one from the Alexandria database"}, "ground_state": {"method": "r²SCAN", "program": "our DFT code", "energy_above_hull_meV_per_atom": 68, "magnetic_order": "antiferromagnetic"}, "notes_on_the_results": {"notes": ["Within 1.5 eV of the Fermi level the density of states, per eV and atom and averaged over about 0.1 eV, is highest (1.51) at +1.15 eV. Within 1.5 eV of the Fermi level it is lowest (0.65) at +0.20 eV.", "The remaining notes are on the crystal's structure and ground state.", "Only some starts reach its moments, and DFT often gives such a metal moments that the real one lacks, so this one's may not be real."]}, "run_times": {"this_property": ["Our DFT code, r²SCAN single point with density of states (12 atoms, 392 k-points, 2,535-point k-mesh for the density of states, spin-polarised): 1.7 min on 16 vCPUs (AMD EPYC)."]}}